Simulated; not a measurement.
{"formula": "YMg2Cr3S8", "space_group": "R-3m", "property": "magnetocrystalline anisotropy and orbital moments", "method": {"name": "r²SCAN with spin–orbit coupling, in the projected form, by second variation, without the spins' canting", "program": "dft", "known_error": "On insulators with first-row d³ or high-spin d⁵ ions in our tests, it missed the measured anisotropy by up to 0.35 meV per magnetic atom. On eight of those in the DFT code, second variation missed by up to 0.13 meV, which was half of that crystal's measured value, and gave the wrong sign for one with a tiny anisotropy. r²SCAN has no unique form for spins that can tilt. On 60 random magnets with small cells, in the DFT code but with older PAW data and coarser k-meshes, the spin–orbit part in its multicollinear form, which we trust less, differed from the projected form's by a median of 21%, and had the other sign for 6."}, "notes": ["The anisotropy is for 0 K, and includes the dipolar energy. We haven't tested the orbital moments against measurements.", "An element's sites are numbered as they come in the structure.", "The remaining notes are on the crystal's structure and ground state.", "r²SCAN can choose the wrong magnetic order, or give one to a crystal that really has none."], "caution": "Some of these results are doubtful; see the notes after them.", "structure": {"cell": {"a": 7.322, "c": 18.297}, "sites": [["Y", "3a", 0, 0, 0], ["Mg", "6c", 0, 0, 0.3755], ["Cr", "9d", 0.5, 0, 0.5], ["S", "6c", 0, 0, 0.2374], ["S", "18h", 0.1587, 0.8413, 0.0961]], "relaxed_in": "r²SCAN", "starting_structure": "a calculated one from the Materials Project"}, "values": {"anisotropy_constant_MJ_per_m3": -0.068, "anisotropy_energy_meV_per_magnetic_atom": -0.04, "easy_plane_at_right_angles_to": "c", "direction_is_clear_of_the_known_error": false, "orbital_moments_μB": {"spins along c": {"Cr": -0.017}, "spins along a": {"Cr": -0.017}}}, "ground_state": {"method": "r²SCAN", "program": "dft", "energy_above_hull_meV_per_atom": 53, "magnetic_order": "antiferromagnetic"}, "notes_on_the_results": {"notes": ["In the calculated order, spins are parallel out to 6.34 Å, and opposed in all of the Cr–Cr pairs at 6.45 Å and in none at 7.32 Å. The real crystal's pattern can be another.", "Spin–orbit coupling is added to the collinear state by second variation. In r²SCAN the spin moments within atomic spheres are Cr ±2.79, S1 ±0.08, S2 ±0.03 μB. Without spin–orbit coupling, and on a rough k-mesh, the gap is about 1.9 eV.", "The spins come out lying in the plane at right angles to c. Along c they cost 0.0400 meV per magnetic atom more, so K = −0.068 MJ/m³. K is less than semilocal functionals usually miss by in an insulator, so which direction is easier isn't settled.", "In meV per magnetic atom, the energy along a less that along c is made of +0.018 from spin–orbit coupling in second variation and −0.058 from the dipolar fields between the atoms (without a sample's shape). Half the change in each element's spin–orbit energy is Y +0.000, Mg +0.000, Cr +0.017, S +0.002. That splits what two elements cause together equally between them, and would add up to the first part if second order were exact.", "Orbital moments are means over a site's atoms, projected on orthogonalised (Löwdin) atomic orbitals, in second variation, and positive where parallel to the atom's spin.", "The dipolar part is summed over the spin density of the run without spin–orbit coupling. It leaves out each atom's field on itself, taking an atom to be all the points that lie nearest to it. With touching spheres as the atoms, it would be −0.056 meV per magnetic atom, in place of −0.058.", "In its projected form, r²SCAN sees the spin density only along the direction that is being tested, so a tilt of the spins away from that direction has no exchange field. Symmetry lets the spins cant when they lie along some of these directions. The projected form leaves out the energy of that canting, which can exceed the whole anisotropy, and reverse its sign. Second variation in the multicollinear form, which includes canting but can also give an ion a false anisotropy, above all one of spin ½, would make the whole energy along a less that along c −0.0376 meV per magnetic atom, in place of −0.0400.", "The finest k-mesh has 200 points, with a smearing of 0.05 eV. The directions are compared by their free energies at that smearing. The PAW data and the cutoff, of 528 eV, are the defaults of the DFT code.", "The remaining notes are on the crystal's structure and ground state.", "Without a U, the gap in r²SCAN of a compound with moments on an open d shell can be several times too narrow."]}, "run_times": {"this_property": ["r²SCAN single point (28 atoms, 25 k-points, spin-polarised): 9 s on 8 vCPUs (Intel Xeon).", "NumPy and SciPy, dipolar sum over the spin density: 15 s on 8 vCPUs (Intel Xeon).", "r²SCAN single point with force-theorem magnetic anisotropy, continued from the converged state, 3 runs (28 atoms, 25 k-points, spin-polarised): from 27 s to 94 s (200-point k-mesh for the non-self-consistent bands) on 8 vCPUs (Intel Xeon), summing to 3.1 min.", "Together these used 28 vCPU-minutes."]}}